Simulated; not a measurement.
{"series": "A molecule breaks one of a surface atom's bonds (the proton's relay: none; the surface: β-Si₃N₄(0001) with 6.0 NH₂ and 6.0 NH per nm²; the site: 1; the bond: to *N (a back bond); the atom's end groups: F₂; the atom's bonds to the solid: 2; the earlier steps: 1 × HF)", "what_changes": "the etchant", "about": "These values are gathered from the members' own records, and the series may have further members that aren't given here. A pair of members is compared in the methods that have both. The methods disagree on it if two put it in opposite orders, each by more than any stated margin, and it's otherwise too close to tell if one is within that margin. Signs are counted likewise. A percentage is null where the mean size is within the margin. Agreement between methods doesn't show that they're right.", "quantities": [{"quantity": "the barrier from the lowest earlier minimum on the surface to the saddle, in eV"}, {"quantity": "the largest rise on the whole way from the reactants to the products, any desorption included, in eV"}, {"quantity": "the saddle's energy from the gas, in eV"}, {"quantity": "the adsorption energy, in eV", "methods_and_checks": [{"for": ["CH₂F₂", "Cl₂", "FNO", "HBr", "HCl", "HF", "H₂O"], "about": "Plane-wave PAW DFT on slabs in the DFT code, with no zero-point terms. A learned potential proposed the structures, r²SCAN+rVV10 converged them, and any other method is a single point on those. Where 17 saddles from the same search were set against experiments, mostly for small molecules on silicon and metals, r²SCAN+rVV10's energy from the gas was off by 0.38 eV on average (70% of their mean size), and too low in 16. Against seven measured activation energies of eliminations from silanes, halodisilanes and germanes in the gas, r²SCAN+rVV10 with zero-point terms was off by 0.18 eV on average (8%), and missed our mark on the changes between like reactions (0.28 eV off, or about 100% of their mean size). On those molecules ωB97M-V (7%) and CCSD(T) (5%) met our marks. The highest step of one atom's removal didn't predict the measured activation energies of eight whole etches of Si and SiO₂, and missed our mark. Three of those, all by halogens or their atoms, had a stage for which no path to a stable product was found, and the other five were off by 0.8 eV on average (about 80%). RPBE has no dispersion term, so can put a state that dispersion binds, as it does a large adsorbed molecule, far too high. The methods' agreement is therefore also counted without it."}, {"for": ["H₂", "NH₃"], "about": "Plane-wave PAW DFT on slabs in the DFT code, with no zero-point terms. A learned potential proposed the structures, r²SCAN+rVV10 converged them, and any other method is a single point on those. Where 17 saddles from the same search were set against experiments, mostly for small molecules on silicon and metals, r²SCAN+rVV10's energy from the gas was off by 0.38 eV on average (70% of their mean size), and too low in 16. Against seven measured activation energies of eliminations from silanes, halodisilanes and germanes in the gas, r²SCAN+rVV10 with zero-point terms was off by 0.18 eV on average (8%), and missed our mark on the changes between like reactions (0.28 eV off, or about 100% of their mean size). On those molecules ωB97M-V (7%) and CCSD(T) (5%) met our marks. The highest step of one atom's removal didn't predict the measured activation energies of eight whole etches of Si and SiO₂, and missed our mark. Three of those, all by halogens or their atoms, had a stage for which no path to a stable product was found, and the other five were off by 0.8 eV on average (about 80%). RPBE has no dispersion term, so can put a state that dispersion binds, as it does a large adsorbed molecule, far too high. The methods' agreement is therefore also counted without it. A value “on a cluster” is a hybrid's on the slab, corrected to the named method on a cluster that is cut from it, and so isn't independent of that hybrid's."}], "members": [{"member": "CH₂F₂", "note": "Its own record lists a doubt.", "r²SCAN+rVV10": -0.4, "HSE06-D3(BJ)": -0.35, "rev-vdW-DF2": -0.34, "RPBE": -0.02}, {"member": "Cl₂", "note": "Its own record lists a doubt.", "r²SCAN+rVV10": -0.6, "HSE06-D3(BJ)": -0.42, "rev-vdW-DF2": -0.59, "RPBE": 0.07, "ωB97M-V": -0.2}, {"member": "FNO", "note": "Its own record lists a doubt.", "r²SCAN+rVV10": -0.48, "HSE06-D3(BJ)": -0.33, "rev-vdW-DF2": -0.41, "RPBE": -0.03}, {"member": "HBr", "note": "Its own record lists a doubt. In its adsorbed complex a proton is shared or has passed to a base.", "r²SCAN+rVV10": -1.31, "HSE06-D3(BJ)": -1.42, "rev-vdW-DF2": -1.23, "RPBE": -0.79, "ωB97M-V": -1.15}, {"member": "HCl", "note": "Its own record lists a doubt. In its adsorbed complex a proton is shared or has passed to a base.", "HSE06-D3(BJ)": -1.1, "rev-vdW-DF2": -0.98, "RPBE": -0.55, "ωB97M-V": -0.91}, {"member": "HF", "note": "Its own record lists a doubt.", "r²SCAN+rVV10": -0.89, "HSE06-D3(BJ)": -0.83, "rev-vdW-DF2": -0.85, "RPBE": -0.55, "ωB97M-V": -0.75}, {"member": "H₂", "note": "Its own record lists a doubt. In its product the site's dative bond has parted too.", "r²SCAN+rVV10": -0.09, "CCSD(T) on a cluster": -0.1, "HSE06-D3(BJ)": -0.1, "rev-vdW-DF2": -0.09, "RPBE": 0.01, "ωB97M-V": -0.1}, {"member": "H₂O", "note": "Its own record lists a doubt.", "r²SCAN+rVV10": -0.62, "HSE06-D3(BJ)": -0.55, "rev-vdW-DF2": -0.54, "RPBE": -0.15, "ωB97M-V": -0.56}, {"member": "NH₃", "note": "Its own record lists a doubt. In its product the site's dative bond has parted too.", "r²SCAN+rVV10": -0.44, "CCSD(T) on a cluster": -0.42, "HSE06-D3(BJ)": -0.43, "rev-vdW-DF2": -0.41, "RPBE": -0.1, "ωB97M-V": -0.42}]}, {"quantity": "the reaction energy, in eV", "methods_and_checks": [{"for": ["CH₂F₂", "Cl₂", "FNO", "F₂", "HBr", "HCl", "HF", "H₂O"], "about": "Plane-wave PAW DFT on slabs in the DFT code, with no zero-point terms. A learned potential proposed the structures, r²SCAN+rVV10 converged them, and any other method is a single point on those. Where 17 saddles from the same search were set against experiments, mostly for small molecules on silicon and metals, r²SCAN+rVV10's energy from the gas was off by 0.38 eV on average (70% of their mean size), and too low in 16. Against seven measured activation energies of eliminations from silanes, halodisilanes and germanes in the gas, r²SCAN+rVV10 with zero-point terms was off by 0.18 eV on average (8%), and missed our mark on the changes between like reactions (0.28 eV off, or about 100% of their mean size). On those molecules ωB97M-V (7%) and CCSD(T) (5%) met our marks. The highest step of one atom's removal didn't predict the measured activation energies of eight whole etches of Si and SiO₂, and missed our mark. Three of those, all by halogens or their atoms, had a stage for which no path to a stable product was found, and the other five were off by 0.8 eV on average (about 80%). RPBE has no dispersion term, so can put a state that dispersion binds, as it does a large adsorbed molecule, far too high. The methods' agreement is therefore also counted without it."}, {"for": ["H₂", "NH₃"], "about": "Plane-wave PAW DFT on slabs in the DFT code, with no zero-point terms. A learned potential proposed the structures, r²SCAN+rVV10 converged them, and any other method is a single point on those. Where 17 saddles from the same search were set against experiments, mostly for small molecules on silicon and metals, r²SCAN+rVV10's energy from the gas was off by 0.38 eV on average (70% of their mean size), and too low in 16. Against seven measured activation energies of eliminations from silanes, halodisilanes and germanes in the gas, r²SCAN+rVV10 with zero-point terms was off by 0.18 eV on average (8%), and missed our mark on the changes between like reactions (0.28 eV off, or about 100% of their mean size). On those molecules ωB97M-V (7%) and CCSD(T) (5%) met our marks. The highest step of one atom's removal didn't predict the measured activation energies of eight whole etches of Si and SiO₂, and missed our mark. Three of those, all by halogens or their atoms, had a stage for which no path to a stable product was found, and the other five were off by 0.8 eV on average (about 80%). RPBE has no dispersion term, so can put a state that dispersion binds, as it does a large adsorbed molecule, far too high. The methods' agreement is therefore also counted without it. A value “on a cluster” is a hybrid's on the slab, corrected to the named method on a cluster that is cut from it, and so isn't independent of that hybrid's."}], "members": [{"member": "CH₂F₂", "note": "Its own record lists a doubt. It's to the lowest product found. The path's own is -0.21 eV in r²SCAN+rVV10. The lowest product also has Si85–N103 formed, which its energy includes.", "r²SCAN+rVV10": -0.5, "HSE06-D3(BJ)": -0.25, "rev-vdW-DF2": -0.27, "RPBE": 1.04}, {"member": "Cl₂", "note": "Its own record lists a doubt.", "r²SCAN+rVV10": 0.61, "HSE06-D3(BJ)": 0.7, "rev-vdW-DF2": 0.78, "RPBE": 2.02, "ωB97M-V": 0.64}, {"member": "FNO", "note": "Its own record lists a doubt. It's to the lowest product found, which is at another bond or site than the path. The path's own is -0.83 eV in r²SCAN+rVV10. The lowest product also has Si85–N99 parted, which its energy includes.", "r²SCAN+rVV10": -0.9, "HSE06-D3(BJ)": -0.69, "rev-vdW-DF2": -0.63, "RPBE": 0.15}, {"member": "F₂", "note": "Its own record lists a doubt. A search for the etchant's first reaction there has a record of its own.", "r²SCAN+rVV10": -3.33, "HSE06-D3(BJ)": -2.94, "rev-vdW-DF2": -3.1, "RPBE": -2.36, "ωB97M-V": -3.27}, {"member": "HBr", "note": "Its path reached no stable product. In its adsorbed complex a proton is shared or has passed to a base."}, {"member": "HCl", "note": "Its own record lists a doubt. In its adsorbed complex a proton is shared or has passed to a base. It's to the lowest product found. The path's own is +0.11 eV in r²SCAN+rVV10. The lowest product also has Si85–N148 formed, and Si85–N99 parted, which its energy includes.", "r²SCAN+rVV10": -1.06, "HSE06-D3(BJ)": -0.97, "rev-vdW-DF2": -0.96, "RPBE": -0.95, "ωB97M-V": -1.06}, {"member": "HF", "note": "Its own record lists a doubt. It's to the lowest product found. The path's own is -1.04 eV in r²SCAN+rVV10. The lowest product also has Si85–N148 formed, and Si85–N99 parted, which its energy includes.", "r²SCAN+rVV10": -1.63, "HSE06-D3(BJ)": -1.41, "rev-vdW-DF2": -1.46, "RPBE": -1.49, "ωB97M-V": -1.59}, {"member": "H₂", "note": "Its own record lists a doubt. It's to the lowest product found. The path's own is -0.00 eV in r²SCAN+rVV10. The lowest product also has Si85–N99 parted, which its energy includes.", "r²SCAN+rVV10": -0.02, "CCSD(T) on a cluster": -0.12, "HSE06-D3(BJ)": -0.01, "rev-vdW-DF2": 0.01, "RPBE": -0.1, "ωB97M-V": -0.11}, {"member": "H₂O", "note": "Its own record lists a doubt. It's to the lowest product found. The path's own is -0.68 eV in r²SCAN+rVV10. The lowest product also has Si85–N99 parted, which its energy includes.", "r²SCAN+rVV10": -1.3, "HSE06-D3(BJ)": -1.12, "rev-vdW-DF2": -1.16, "RPBE": -0.98, "ωB97M-V": -1.25}, {"member": "NH₃", "note": "Its own record lists a doubt. It's to the lowest product found. The path's own is -0.62 eV in r²SCAN+rVV10. The lowest product also has Si85–N99 parted, which its energy includes.", "r²SCAN+rVV10": -0.67, "CCSD(T) on a cluster": -0.7, "HSE06-D3(BJ)": -0.55, "rev-vdW-DF2": -0.59, "RPBE": -0.36, "ωB97M-V": -0.69}], "agreement": {"margin": 0.03, "all methods but RPBE and CCSD(T) on a cluster": {"on_each_member's_sign": {"agree": 8, "disagree": 0, "too_close_to_tell": 1}, "on_each_pair's_order": {"agree": 36, "disagree": 0}}, "all methods": {"on_each_member's_sign": {"agree": 6, "disagree": 2, "too_close_to_tell": 1}, "on_each_pair's_order": {"agree": 32, "disagree": 3, "too_close_to_tell": 1}}, "HSE06-D3(BJ) against r²SCAN+rVV10": {"on_each_member's_sign": {"agree": 8, "disagree": 0, "too_close_to_tell": 1}, "on_each_pair's_order": {"agree": 36, "disagree": 0}, "mean_difference": 0.173, "mean_absolute_difference_as_percent_of_the_mean_size": 15.6, "mean_absolute_difference_in_changes_between_members_as_percent_of_their_mean_size": 10.4}, "rev-vdW-DF2 against r²SCAN+rVV10": {"on_each_member's_sign": {"agree": 8, "disagree": 0, "too_close_to_tell": 1}, "on_each_pair's_order": {"agree": 36, "disagree": 0}, "mean_difference": 0.158, "mean_absolute_difference_as_percent_of_the_mean_size": 14.2, "mean_absolute_difference_in_changes_between_members_as_percent_of_their_mean_size": 7.5}, "ωB97M-V against r²SCAN+rVV10": {"on_each_member's_sign": {"agree": 6, "disagree": 0, "too_close_to_tell": 1}, "on_each_pair's_order": {"agree": 21, "disagree": 0}, "mean_difference": 0.01, "mean_absolute_difference_as_percent_of_the_mean_size": 3.4, "mean_absolute_difference_in_changes_between_members_as_percent_of_their_mean_size": 4.0}, "RPBE against r²SCAN+rVV10": {"on_each_member's_sign": {"agree": 6, "disagree": 2, "too_close_to_tell": 1}, "on_each_pair's_order": {"agree": 32, "disagree": 3, "too_close_to_tell": 1}, "mean_difference": 0.641, "mean_absolute_difference_as_percent_of_the_mean_size": 59.2, "mean_absolute_difference_in_changes_between_members_as_percent_of_their_mean_size": 57.0}, "CCSD(T) on a cluster against r²SCAN+rVV10": {"on_each_member's_sign": {"agree": 1, "disagree": 0, "too_close_to_tell": 1}, "on_each_pair's_order": {"agree": 1, "disagree": 0}, "mean_difference": -0.065, "mean_absolute_difference_as_percent_of_the_mean_size": 18.8, "mean_absolute_difference_in_changes_between_members_as_percent_of_their_mean_size": 10.8}}}]}